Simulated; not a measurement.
{"formula": "Li4FeRuO6", "space_group": "C2", "property": "magnetic ground state among collinear orders", "method": {"name": "r²SCAN+U (U = 2.5 eV on Fe)", "program": "dft", "known_error": "On oxides and halides with a U in our tests, it told rightly whether a magnet has a net moment or is an antiferromagnet in 158 of 184, missed measured ordered moments by 0.3 μB on average, and gave an order to 10 of 11 that really have none. Its competing phases and elements may have used any of our builds. Put on one zero, their energies agreed within 0.13 meV per atom in nine of ten, but about one magnetic run in fifty ended in another state."}, "notes": ["The moments are spins alone, and a site's is that within a sphere whose radius is about 0.4 of its atom's shortest bond. That holds only a third to three quarters of a 4d or 5d ion's spin."], "caution": "Some of these results are doubtful; see the notes after them.", "structure": {"cell": {"a": 5.096, "b": 8.797, "c": 5.078, "beta": 109.84}, "sites": [["Li", "2a", 0, 0, 0], ["Li", "2a", 0, 0.3205, 0], ["Li", "2a", 0, 0.6563, 0], ["Li", "2b", 0, 0.1594, 0.5], ["Fe", "2b", 0, 0.8263, 0.5], ["Ru", "2b", 0, 0.4923, 0.5], ["O", "4c", 0.2267, 0.6558, 0.7347], ["O", "4c", 0.2406, 0.4863, 0.2707], ["O", "4c", 0.2468, 0.3377, 0.7319]], "relaxed_in": "r²SCAN+U (U = 2.5 eV on Fe)", "starting_structure": "a calculated one from the Open Quantum Materials Database"}, "values": {"magnetic_order": "antiferromagnetic", "kind_of_order_is_decided_in_this_method": true, "net_moment_μB_per_formula_unit": 0.0, "site_moments_μB": {"Fe": [3.95, -3.95], "Ru": [1.58, -1.58]}, "list_of_orders": [{"order": "the ground state's order (spins opposed in all of the Fe–Ru pairs at 2.94 Å, none at 5.08 Å and 1/4 of the Fe–Fe pairs at 5.09 Å)", "energy_meV_per_magnetic_atom": -24}, {"order": "Fe opposed to Ru (spins opposed in all of the Fe–Ru pairs at 2.94 Å, all at 5.08 Å and none of the Fe–Fe pairs at 5.09 Å)", "energy_meV_per_magnetic_atom": -22}, {"order": "spins opposed in 2/3 of the Fe–Ru pairs at 2.94 Å, none at 5.08 Å and 3/4 of the Fe–Fe pairs at 5.09 Å", "energy_meV_per_magnetic_atom": -22}, {"order": "parallel spins", "energy_meV_per_magnetic_atom": 0}]}, "ground_state": {"method": "r²SCAN+U", "program": "dft", "energy_above_hull_meV_per_atom": 1}, "notes_on_the_results": {"notes": ["By their coarse meshes of k-points, the list's energies can be several meV off.", "Spins are opposed in all of the Fe–Ru pairs at 2.94 Å.", "This is the lowest state found from 13 collinear starts. The list's distances and energies, per Fe or Ru atom, are from rougher runs with fewer k-points, on the structure relaxed from parallel spins. With the two compared states relaxed and with the full k-points, this state lies 27 meV per Fe or Ru atom below parallel spins. The list leaves out further states, from −21 up.", "The crystal has moments on Ru, which has no U, and in our tests on such compounds the gap in r²SCAN+U was typically a third of HSE06's.", "The ground state leaves out spin–orbit coupling, which is strong on Ru, and can change or remove the moments, and with them the order and any gap."]}}